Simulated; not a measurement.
{"formula": "Ru3Rh2Pt", "space_group": "C2/m", "property": "relaxed structure and formation energy", "method": {"name": "r²SCAN", "program": "dft", "known_error": "On alloys and other crystals with few anions or none in our tests, it missed measured formation enthalpies by 0.05 eV per atom and volumes by 1.5% on average. Its competing phases and elements may have used any of our builds. Put on one zero, their energies agreed within 0.13 meV per atom in nine of ten, but about one magnetic run in fifty ended in another state."}, "notes": ["A learned potential took the relaxation's first steps, and DFT finished it. No distortion of lower symmetry was looked for, except any that an order of spins or orbitals brings, so the crystal may be unstable against one.", "The values with spin–orbit coupling rest on a further run, with no atom moved. All the others leave it out.", "The hull is built from a list of measured and predicted phases of these elements, in the same method. Most of those were relaxed by a learned potential and then loosely by DFT, which in a few left the potential's cell as it was.", "In our tests the cohesive energies of 22 transition metals missed by 0.4 eV per atom on average, and a compound carries its elements' errors in proportion.", "The states at the Fermi level are averaged over about 0.1 eV.", "A label such as Ru1 counts that element's sites, in the structure's order.", "The formation energy is relative to hcp Ru, fcc Rh and fcc Pt.", "Our list of phases has no other structure of this formula, so none was compared."], "structure": {"cell": {"a": 11.417, "b": 3.803, "c": 8.553, "beta": 116.4}, "sites": [["Ru", "4i", 0.0419, 0, 0.3799], ["Ru", "4i", 0.2891, 0, 0.6185], ["Ru", "4i", 0.3778, 0, 0.38], ["Rh", "4i", 0.2052, 0, 0.8689], ["Rh", "4i", 0.459, 0, 0.1322], ["Pt", "4i", 0.1272, 0, 0.1289]], "relaxed_in": "r²SCAN", "before_relaxation": {"source": "a calculated one from the Alexandria database", "space_group": "C2/m", "cell": {"a": 11.538, "b": 3.839, "c": 8.637, "beta": 116.46}, "sites": [["Ru", "4i", 0.0418, 0, 0.3797], ["Ru", "4i", 0.2893, 0, 0.6189], ["Ru", "4i", 0.3776, 0, 0.3798], ["Rh", "4i", 0.2054, 0, 0.8689], ["Rh", "4i", 0.4593, 0, 0.1322], ["Pt", "4i", 0.1273, 0, 0.1294]]}}, "values": {"formation_energy_eV_per_atom": -0.001, "energy_above_hull_meV_per_atom": 26, "cohesive_energy_eV_per_atom": 5.91, "band_gap_eV": 0.0, "states_at_fermi_level_per_eV_per_atom": 1.06, "unenhanced_sommerfeld_coefficient_mJ_per_K2_per_mol_of_atoms": 2.51, "density_g_per_cm3": 14.06, "volume_Å3_per_atom": 13.86, "magnetic_order": "none", "formation_energy_with_spin_orbit_eV_per_atom": -0.002, "band_gap_with_spin_orbit_eV": 0.0, "states_at_fermi_level_with_spin_orbit_per_eV_per_atom": 1.05, "dimensions_of_bonding": 3, "is_polar": false, "nearest_neighbours_Å": {"Ru–Ru": 2.62, "Ru–Rh": 2.66, "Rh–Rh": 2.67, "Rh–Pt": 2.69}, "neighbours": {"Ru1": "8 Ru at 2.62 to 2.71 Å, 3 Rh (1 at 2.67 and 2 at 2.69 Å) and 1 Pt at 2.72 Å [cuboctahedron]", "Ru2": "8 Ru at 2.63 to 2.71 Å, 2 Rh at 2.71 Å and 2 Pt at 2.71 Å [cuboctahedron]", "Ru3": "8 Ru at 2.63 to 2.70 Å, 3 Rh (1 at 2.66 and 2 at 2.69 Å) and 1 Pt at 2.71 Å [cuboctahedron]", "Rh1": "5 Rh (2 at 2.67 and 3 at 2.77 Å), 4 Ru (1 at 2.67, 2 at 2.69 and 1 at 2.71 Å) and 3 Pt (2 at 2.69 and 1 at 2.74 Å) [cuboctahedron]", "Rh2": "4 Ru (1 at 2.66, 2 at 2.69 and 1 at 2.71 Å), 4 Rh (2 at 2.67, 1 at 2.77 and 1 at 2.81 Å) and 4 Pt (2 at 2.71 and 2 at 2.76 Å) [cuboctahedron]", "Pt": "7 Rh at 2.69 to 2.76 Å, 4 Ru (3 at 2.71 and 1 at 2.72 Å) and 1 Pt at 2.76 Å [cuboctahedron]"}, "lowest_mixture_of_other_formulas": [{"formula": "RuRh2Pt", "space_group": "P4/mmm", "share_of_atoms": 0.667, "formation_energy_eV_per_atom": -0.04, "structure_is_from": "our own calculations"}, {"formula": "Ru", "share_of_atoms": 0.333}], "energy_above_that_mixture_meV_per_atom": 26}, "notes_on_the_results": {"notes": ["No lower state came from starting with parallel or opposed spins."]}, "run_times": {"relaxation_and_ground_state": ["The learned potential PET-MAD, first guess at the structure, which DFT may not use (12 atoms): 13 s on 4 vCPUs (Intel Xeon).", "r²SCAN single point, 4 runs (12 atoms): from 13 s (60 k-points, spin-polarised) to 34 s (240 k-points, light settings) on 4 vCPUs, summing to 1.9 min.", "r²SCAN single point, 17 runs: from 11 s to 41 s (both of those: 12 atoms, 216 k-points, spin-polarised, light settings) on 16 vCPUs, summing to 4.7 min.", "r²SCAN relaxation, 2 runs (12 atoms): 13 s (240 k-points, 5 steps) and 24 s (525 k-points, 4 steps) on 16 vCPUs.", "r²SCAN single point with band energies (12 atoms, 288 k-points, bands at 314 k-points): 16 s on 16 vCPUs (AMD EPYC).", "r²SCAN single point with density of states (12 atoms, 108 k-points, 864-point k-mesh for the density of states): 14 s on 16 vCPUs (AMD EPYC).", "r²SCAN+SOC single point with density of states (12 atoms, 108 k-points, 864-point k-mesh for the density of states): 53 s on 16 vCPUs (AMD EPYC).", "Together these used 1.9 vCPU-hours."]}}